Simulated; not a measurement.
{"formula": "Mn5Rh6As", "space_group": "Immm", "property": "plasma frequency and Fermi velocity", "method": {"name": "r²SCAN", "program": "The DFT code and BoltzTraP2 26.3.1", "known_error": "In our tests on 28 metals, its plasma frequencies missed the measured ones by 13% in the median and were mostly too high, most of all in the magnets Fe and FeSn, at 1.7 and 2.6 times the measured."}, "notes": ["BoltzTraP2 interpolated the bands from 4098 irreducible k-points. The sums over the Fermi surface are at 300 K, without spin–orbit coupling. The plasma frequency is Drude's, unscreened. All electrons are taken to have one mean free path λ, which isn't calculated. Correlations that make electrons heavier are left out.", "These are the figures of the magnetic order that is given, and can change much with that order.", "The remaining notes are on the crystal's structure and ground state.", "r²SCAN can give a metal moments that are too large, or that the real one lacks, and can choose the wrong order.", "r²SCAN's large moments on Mn made several metals' volumes over 5% too large in our tests."], "structure": {"cell": {"a": 4.29, "b": 6.059, "c": 12.872}, "sites": [["Mn", "2a", 0, 0, 0], ["Mn", "4i", 0, 0, 0.3265], ["Mn", "4j", 0.5, 0, 0.1657], ["Rh", "4h", 0, 0.2402, 0.5], ["Rh", "8l", 0, 0.2552, 0.1632], ["As", "2d", 0.5, 0, 0.5]], "relaxed_in": "r²SCAN", "starting_structure": "a calculated one from the Alexandria database"}, "values": {"plasma_frequency_eV": 3.34, "rms_fermi_velocity_1e5_m_per_s": 3.44, "resistivity_times_mean_free_path_1e-16_ohm_m2": 17.1, "lowest_plasma_frequency_eV": 2.83, "highest_plasma_frequency_eV": 3.62, "resistivity_times_mean_free_path_along_best_axis_1e-16_ohm_m2": 15.4, "resistivity_times_mean_free_path_along_worst_axis_1e-16_ohm_m2": 21.5, "spin_polarisation_of_current_percent": 45}, "ground_state": {"method": "r²SCAN", "program": "dft", "energy_above_hull_meV_per_atom": 0, "magnetic_order": "ferromagnetic"}, "notes_on_the_results": {"notes": ["The plasma frequency is 3.62 eV along a, 3.51 along b and 2.83 along c, with a root mean square of 3.34.", "The resistivity times λ is 15.4 × 10⁻¹⁶ Ω m² along a, 15.7 along b and 21.5 along c, with a harmonic mean of 17.1.", "The mean plasma frequency is 2.84 eV for the majority spin and 1.76 eV for the minority spin, which add in squares. In these sums the two spins have 0.38 and 0.12 states per eV and atom, with root-mean-square velocities of 3.35 and 3.70 × 10⁵ m/s. With one relaxation time, the current's spin polarisation is 45%, in favour of the majority spin."]}, "run_times": {"this_property": ["r²SCAN single point with band energies, 24 runs (12 atoms, 576 k-points, spin-polarised): from 23 s (bands at 192 k-points) to 1.9 min (bands at 320 k-points) on 16 vCPUs, summing to 25 min.", "BoltzTraP2, band interpolation and Boltzmann transport, 4 runs (12 atoms): from 8 s (14 bands, 93 irreducible k-points) to 14 s (15 bands, 1,331 irreducible k-points) on 4 vCPUs (Intel Xeon), summing to 40 s.", "BoltzTraP2, band interpolation and Boltzmann transport (12 atoms, 15 bands, 4,098 irreducible k-points): 54 s on 32 vCPUs (AMD EPYC).", "Together these used 7.2 vCPU-hours."]}}